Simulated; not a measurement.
{"formula": "SnSe", "space_group": "Pnma", "property": "a calculation that gave no result", "of": {"calculation": "a search for hops in a learned potential", "settings": {"ion": "Sn", "by": "interstitial"}}, "method": {"name": "a search for hops in a learned potential, for the crystal as relaxed in r²SCAN+rVV10", "program": "UPET 0.3.1, and the DFT code"}, "caution": "Some of these results are doubtful; see the notes after them.", "structure": {"cell": {"a": 11.528, "b": 4.121, "c": 4.577}, "sites": [["Sn", "4c", 0.1179, 0.25, 0.1162], ["Se", "4c", 0.3536, 0.25, 0.0145]], "relaxed_in": "r²SCAN+rVV10", "starting_structure": "a calculated one from the Materials Project"}, "ground_state": {"method": "r²SCAN+rVV10", "program": "dft", "energy_above_hull_meV_per_atom": 0, "magnetic_order": "none"}, "notes_on_the_results": {"notes": ["No barrier is given for interstitial Sn, since the search in the learned potential failed to reach the saddle of a hop that may decide the barrier, and a second search, in PET-OMat, gave no sound path either. So DFT had no sound path to calculate. The search ran in the learned potential PET-MAD, in a supercell of 64 atoms that repeats every 12.3 Å, with the crystal's lattice held. The interstitial and its saddles were then relaxed again in a cell of 320 atoms (22.1 Å), whose energies are given. The potential has no notion of charge. The interstitial can rest in several forms. Form A is at (0.01, 0.75, 0.23), with 3 Se at 2.71 to 2.92 Å and 3 Sn at 2.86 to 3.00 Å. Form B, which is 0.03 eV lower, is a pair of Sn atoms 2.94 Å apart that share one Sn site. Form C, which is 0.19 eV higher, is a pair of Sn atoms 2.84 Å apart that share one Sn site. Form D, which is 0.02 eV higher, is at (0.03, 0.13, 0.62), with 3 Se at 2.72 to 3.05 Å and 3 Sn at 2.93 to 3.15 Å. Energies are counted from the interstitial's lowest form. The interstitial's lowest hops are one from form B to form B, in which 3 atoms move together, by 1.87, 1.79 and 1.08 Å, with its saddle at 0.05 eV (0.38 in the smaller cell); one from form B to form D, in which 2 atoms move together, by 1.08 and 0.88 Å, at 0.09 eV (0.28 in the smaller cell); one from form B to form A, in which 2 atoms move together, by 1.54 and 1.08 Å, at 0.10 eV (0.28 in the smaller cell); one from form B to form A, in which 2 atoms move together, by 1.87 and 1.62 Å, at 0.13 eV (0.36 in the smaller cell); one from form A to form D, of 0.96 Å, at 0.13 eV (0.31 in the smaller cell). Of 40 candidate hops, 22 were followed to a saddle. As the potential relaxes them, without DFT, the hops that it followed to a saddle cross the crystal along c at 0.05 eV, which fails a check and may be far off. That figure doesn't count as a value. Halfway along, and roughly relaxed by the potential in the smaller cell, one hop whose saddle wasn't reached lies at 0.35 eV. The search broke down there, so that is no result. The search was then repeated with PET-OMat as the potential. As the potential relaxes them, without DFT, the hops that it followed to a saddle cross the crystal along c at 0.11 eV, which fails a check and may be far off. That figure doesn't count as a value. Halfway along, and roughly relaxed by the potential in the smaller cell, one hop whose saddle wasn't reached lies at 0.39 eV. The search broke down there, so that is no result. Every barrier, place, length and energy here, but the perfect crystal's, comes from structures that the learned potential relaxed and DFT didn't. Fixed settings of the search for hops, unless a run says otherwise: BFGS relaxes the defect's forms to 0.015 eV/Å or for 150 steps, whichever comes first. A band starts with 5 to 9 images between its ends, and has springs of 1 eV/Å² and the improved tangent. FIRE moves it to 0.3 eV/Å or for 25 steps, and then, with its top image climbing and looser limits for the others, to 0.04 eV/Å or for 80 steps. A band that passes a resting place is split there. A top image that hasn't settled is then moved on its own, by BFGS. A hop is given up if its ends relax to other places, if over 0.12 eV/Å is left on its top image, or if an atom jumps over 2.2 Å between images. In a larger cell BFGS relaxes each form and saddle to 0.01 eV/Å or for 110 steps, with a saddle kept from moving along its band. Any band still running 120 minutes into the search is stopped, and so is any relaxation at 180 minutes. Within one search, any second potential only recalculates the energies, with no atom moved, and its figures aren't given here.", "In hindsight, the atoms don't move in step in the hop whose moves are 1.08 and 0.88 Å, though they're said to move together. At the top of its path, at least one of them has under a third of the fastest one's pace, for the length of its move.", "The remaining notes are on the crystal's structure and ground state.", "At its size, the gap in r²SCAN+rVV10 is typically 20 to 40% too narrow, by our tests, and can be under half the real one."]}, "run_times": {"this_calculation": ["The learned potential PET-MAD, relaxations and nudged elastic bands for an interstitial's hops (65 atoms, at least 22 paths, minima and saddles relaxed again with 321 atoms): 40 min on 16 vCPUs (AMD EPYC).", "The learned potential PET-OMat, relaxations and nudged elastic bands for an interstitial's hops (65 atoms, at least 17 paths, minima and saddles relaxed again with 321 atoms): 25 min on 16 vCPUs (AMD EPYC).", "Together these used 17 vCPU-hours."]}}